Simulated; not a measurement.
{"fragment": "Mo(CH2CHCH2)3(CH2CHCH)", "formula": "MoC12H19", "covered_by": "O*, 16 in the cell, or 9.1 a nm²", "face": "Mo(110)", "about": "Part of a network of reactions for the thermal atomic layer deposition of Mo on itself. The slab was cut from the crystal at rev-vdW-DF2's lattice (a = 3.149 Å), and is 6.7 Å thick, with its lowest 50% of atoms held. In rev-vdW-DF2's tests of this slab with Cl, CO and an adatom, a finer k-mesh than the energies' moved an energy of adsorption by up to 0.03 eV (1.5%), a wider cell (where the site was the same) by 0.02 eV (0.8%), and more held layers by 0.02 eV (0.9%), where the percentages are of those energies' mean size. ", "method": "Plane-wave PAW DFT in our DFT code. rev-vdW-DF2 made the structures and vibrations, from starts that learned potentials proposed, and r²SCAN+rVV10, optB88-vdW and RPBE are single points on those structures. optB88-vdW is close kin to rev-vdW-DF2, so their agreement shows little. RPBE has no dispersion, so it binds large fragments too weakly, to the slab and to each other. A star marks what is adsorbed. Energies are electronic, with no zero-point energy unless they say so. PET-MAD ran with D3 dispersion. The slab is Mo100, with its lowest 50 atoms held, in a cell of 1.75 nm² by 25 Å, with a dipole correction. Its k-mesh is 2×2 shifted for structures and 3×3 for energies, which are extrapolated from a Gaussian smearing of 0.2 eV. Each energy had a search for lower electronic states. rev-vdW-DF2's also tested for a magnet, and the other methods have spin only where it found one. In a bond or a structure the slab's atoms are marked (s) and the layer's (l), and z is from the slab's highest atom under the layer alone. Atoms count as bonded within 1.22 times the sum of their covalent radii plus 0.1 Å, and hollows of different stacking aren't told apart. Wavenumbers are with the slab held still, so by the reduced mass the stretch of a bond to one of its atoms is too low, by up to about half where that atom is much the lighter. The layer is held still too, so the stretch of a heavy atom's bond to one of its light atoms can be several times too low. The layer's copies are spectators, and whatever the equation names is added to them. Every structure has that same count, which stay whole on the slab but are arranged anew, and its energy is taken against the layer alone, as its own search arranged it, which needn't be the lowest way. What is added can squeeze the spectators into the rest of a small cell, which can cost more than on a wide face at this coverage. Only a metal atom that is added, bare or in a complex, may bond to spectators, and not if one of its ligands is their like. Any other bond to one counts as another species, and so as another step. Whether such a layer would form, or last at a process's temperature, isn't tested here.", "the_layer_alone_in_rev-vdW-DF2": {"copies_by_their_bonds": {"O to 3 Mo": 15, "O to 4 Mo": 1}}, "known_errors": ["Against 9 binding energies of H, O and small molecules on Ru, Rh and Ir, derived from measurements, the mean absolute error was 0.33 eV (29% of the mean size) in rev-vdW-DF2, 0.49 (43%) in r²SCAN+rVV10, 0.33 (29%) in optB88-vdW and 0.29 (25%) in RPBE. In rev-vdW-DF2, all of them were too strong. RPBE's error is mostly that of NH₃ and two alkanes, which it binds too weakly or not at all. In rev-vdW-DF2, 7 differences between them of over 0.2 eV (0.61 on average) were 25% off, and 100% had the right sign. So rev-vdW-DF2 missed our pass mark (0.2 eV and 25%, with differences under 50% off and 85% right in sign). Trends between faces are barely tested. No measured case had a halogen, a precursor or a large ligand, or was on Mo or a compound.", "In all 26 whole reactions that were checked against tabulated enthalpies (of metal halides, carbonyls and RuO₄), all four methods put the way from the gaseous precursor to the film too far uphill, by a mean 1.6 to 1.9 eV a molecule (47% to 57% of the mean size). Their spread doesn't show this error, and how it's shared among the steps is unknown.", "That check is of clean faces. Among spectators only two values were checked, water's binding among O on Ru and CO's barrier to burning among O on Rh (with 0.44 of a layer, against the measured 0.5), and the mean absolute error was 0.18 eV (20% of the mean size) in rev-vdW-DF2, 0.33 (37%) in r²SCAN+rVV10, 0.18 (21%) in optB88-vdW and 0.27 (30%) in RPBE. These are too few for a pass.", "A lower arrangement may exist. A fragment that is no step's reactant has seldom had such a start.", "Of 161 random states and tops on covered faces, a search twice as long from another seed found one lower by over 0.1 eV for 29 (18%), by 1.12 eV at most, and only a higher one for 25. It found one for 1 of the 2 that had none.", "In 14 random cases with no spin in the narrower cells, VASP's r²SCAN+rVV10 gave the saddles' heights over their two ends within 0.008 eV of this program's on average (1.0% of their mean size), and 0.04 eV at worst."], "search": "The learned potential PET-MAD relaxed 73 starts, and then 48 changes to the lowest. One more had DFT's state on the clean face, held while the spectators settled. Some were set aside, as it broke up (20 starts); it bonded to a spectator (6 starts). Another learned potential relaxed the lowest again. DFT relaxed 3 of the proposed structures.", "reaction": "Mo(solid) + 12 CH4(g) → Mo(CH2CHCH2)3(CH2CHCH)* + 14.5 H2(g)", "its_energy_eV": {"covered": {"rev-vdW-DF2": 10.57, "r²SCAN+rVV10": 11.47, "optB88-vdW": 10.69, "RPBE": 16.17, "range": "5.60 eV, 46% of their mean size (0.90 eV without RPBE)", "signs": "agree"}, "clean": {"rev-vdW-DF2": 7.3, "r²SCAN+rVV10": 8.04, "optB88-vdW": 7.65, "RPBE": 12.66}}, "rise_from_the_clean_face_eV": {"rev-vdW-DF2": 3.27, "r²SCAN+rVV10": 3.43, "optB88-vdW": 3.04, "RPBE": 3.51, "range": "0.47 eV, 14% of their mean size (0.39 eV without RPBE)", "signs": "agree"}, "in_rev-vdW-DF2": {"bonded": "Mo to 4 Mo; C to 1 Mo (×4); C to 2 Mo (×5); Mo to a spectator's O", "bonded_on_the_clean_face": "Mo to 4 Mo; C to 1 Mo (×5); C to 3 Mo (×4); H to 1 Mo (×4); C to 2 Mo (×2)", "bonds_to_the_slab_Å": {"Mo1–Mo(s)": [2.59, 3.0, 3.02, 3.19], "C10–Mo(s)": [2.22], "C13–Mo(s)": [2.32, 2.43], "C15–Mo(s)": [2.3, 2.53], "C18–Mo(s)": [2.2], "C21–Mo(s)": [2.42, 2.52], "C23–Mo(s)": [2.32, 2.45], "C26–Mo(s)": [2.45, 2.51], "C28–Mo(s)": [2.36], "C30–Mo(s)": [2.36]}, "own_bonds_Å": {"Mo1–C2": 2.38, "Mo1–C5": 2.3, "C2–C5": 1.41, "Mo1–C7": 2.36, "C5–C7": 1.41, "Mo1–C10": 2.36, "Mo1–H11": 2.03, "C10–C13": 1.49, "C13–C15": 1.48, "Mo1–C18": 2.57, "Mo1–H19": 2.03, "C18–C21": 1.47, "C21–C23": 1.45, "Mo1–C26": 2.22, "C26–C28": 1.43, "C28–C30": 1.42}, "bader_charge_e": -1.17, "bader_charges_e": {"Mo1": 1.16, "C2": -0.17, "C5": -0.09, "C7": -0.19, "C10": -0.39, "C13": -0.26, "C15": -0.33, "C18": -0.33, "C21": -0.19, "C23": -0.33, "C26": -0.5, "C28": -0.16, "C30": -0.26}, "work_function_eV": {"the_layer_alone": 5.62, "with_it": 4.71}, "wavenumbers_cm-1": "87 101 119 146 158 170 187 208 215 230 237 255 269 274 278 283 292 312 323 327 352 394 404 415 443 447 451 483 516 528 538 619 634 676 691 708 738 770 838 856 871 879 895 902 912 917 923 955 955 963 972 978 982 994 1016 1073 1086 1103 1125 1143 1148 1160 1197 1221 1259 1272 1305 1310 1378 1379 1383 1387 1392 1410 1441 1461 1487 2552 2574 2897 2932 2963 2984 2990 3008 3009 3014 3018 3042 3049 3051 3063 3078 3101 3114 3123", "to_the_nearest_spectators_Å": ["Mo1–O(l) 2.12", "H25–O(l) 2.16", "H29–O(l) 2.17"], "structure_Å": "Mo1 0.00 0.00 2.06; C2 0.19 0.60 4.36; H3 -0.56 0.02 4.90; H4 0.20 1.67 4.57; C5 1.36 -0.05 3.91; H6 2.27 0.53 3.71; C7 1.27 -1.39 3.49; H8 0.57 -2.05 4.03; H9 2.13 -1.88 3.05; C10 -2.06 1.15 2.15; H11 -1.67 0.58 3.05; H12 -1.93 2.20 2.45; C13 -3.48 0.79 1.91; H14 -3.82 -0.14 2.38; C15 -4.49 1.88 1.89; H16 -5.40 1.67 2.46; H17 -4.07 2.86 2.16; C18 -1.54 -2.05 2.15; H19 -1.07 -1.46 2.99; H20 -2.60 -2.12 2.42; C21 -0.84 -3.34 2.00; H22 0.18 -3.38 2.40; C23 -1.55 -4.59 1.85; H24 -1.11 -5.47 2.32; H25 -2.63 -4.52 2.07; C26 0.85 2.04 1.85; H27 1.91 1.81 1.99; C28 0.73 3.43 2.16; H29 1.68 3.92 2.42; C30 -0.41 4.28 2.09; H31 -1.39 3.91 2.38; H32 -0.24 5.31 2.44; Mo(s) 0.66 0.86 -0.29; Mo(s) 1.51 -1.75 -0.13; Mo(s) -2.02 0.73 -0.03; Mo(s) -1.17 -1.86 -0.01; Mo(s) -4.66 0.71 -0.09; Mo(s) -5.58 3.15 0.00; Mo(s) -0.34 -4.38 -0.13; Mo(s) -2.94 -4.53 -0.17; Mo(s) -0.05 3.38 -0.07; O(l) 1.87 -0.13 1.06; O(l) -4.35 -5.37 1.07; O(l) 2.91 5.05 1.05"}, "run_times": ["a search for a fragment's layers with the learned potential PET-MAD (137 atoms): 3,365 s on 16 vCPUs (AMD EPYC).", "anneals by molecular dynamics, and relaxations with a learned potential, and not DFT (116 atoms): 121 s on one shared H100.", "relaxations with a learned potential, and not DFT, 2 runs (116 to 148 atoms): 1 to 2 s each on one shared H100.", "rev-vdW-DF2 relaxation of a slab in our DFT code, 7 runs (116 to 148 atoms): 97 to 1,675 s each on 16 vCPUs (AMD EPYC, Intel Xeon).", "rev-vdW-DF2 single point on a slab in our DFT code, with a search for lower electronic states, 3 runs (116 atoms): 46 to 705 s each on 16 vCPUs (AMD EPYC).", "a search for a fragment's poses with the learned potential PET-MAD (132 atoms): 1,965 s on 16 vCPUs (AMD EPYC).", "a search for a fragment's poses among spectators with the learned potential PET-MAD (148 atoms): 844 s on 16 vCPUs (AMD EPYC).", "a search for spectators' places around a held fragment with the learned potential PET-MAD (148 atoms): 345 s on 16 vCPUs (AMD EPYC).", "r²SCAN+rVV10 single point on a slab in our DFT code, with a search for lower electronic states, 2 runs (116 to 148 atoms): 399 to 744 s each on 16 vCPUs (AMD EPYC, Intel Xeon).", "optB88-vdW single point on a slab in our DFT code, with a search for lower electronic states, 2 runs (116 to 148 atoms): 96 to 416 s each on 16 vCPUs (AMD EPYC, Intel Xeon).", "RPBE single point on a slab in our DFT code, with a search for lower electronic states, 2 runs (116 to 148 atoms): 96 to 108 s each on 16 vCPUs (AMD EPYC).", "a run of our DFT code that needed more memory (148 atoms): 599 s on 16 vCPUs (Intel Xeon).", "rev-vdW-DF2 single point on a slab in our DFT code, with a search for lower electronic states (148 atoms): 710 s on 32 vCPUs (Intel Xeon).", "rev-vdW-DF2 force constants of an adsorbate by finite differences in our DFT code, 6 runs (148 atoms): 1,290 to 4,728 s each on 16 vCPUs (AMD EPYC, Intel Xeon)."]}